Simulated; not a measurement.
{"formula": "Ca6P2NBr3", "space_group": "C2/m", "property": "electric field gradients and quadrupole couplings", "method": {"name": "r²SCAN+rVV10", "program": "dft", "known_error": "In our tests on 74 crystals, 83 quadrupole couplings of various elements lay typically 10% from the measured ones, and within 25% four times in five, though small ones can be far off."}, "notes": ["The gradients are for atoms at rest. Vzz is the tensor's principal value of largest size. A coupling is the size of eQVzz/h, for the isotope's tabulated quadrupole moment Q (Stone, IAEA, INDC(NDS)-0833, 2021). A site's number counts its element's sites in the structure's order.", "The remaining notes are on the crystal's structure and ground state.", "The gap in r²SCAN+rVV10 is typically 20 to 30% too narrow, by our tests."], "caution": "Some of these results are doubtful; see the notes after them.", "structure": {"cell": {"a": 6.992, "b": 12.117, "c": 7.309, "beta": 108.52}, "sites": [["Ca", "4i", 0.2377, 0, 0.8067], ["Ca", "8j", 0.2153, 0.1508, 0.1941], ["P", "4g", 0, 0.333, 0], ["N", "2a", 0, 0, 0], ["Br", "2d", 0, 0.5, 0.5], ["Br", "4h", 0, 0.1651, 0.5]], "relaxed_in": "r²SCAN+rVV10", "starting_structure": "a calculated one from the Alexandria database"}, "values": {"sites": {"Ca1": {"Vzz_1e21_V_per_m2": 1.7, "asymmetry": 0.21, "isotope": "43Ca", "quadrupole_coupling_size_MHz": 1.68, "highest_NQR_line_MHz": 0.358}, "Ca2": {"Vzz_1e21_V_per_m2": 1.74, "asymmetry": 0.22, "isotope": "43Ca", "quadrupole_coupling_size_MHz": 1.72, "highest_NQR_line_MHz": 0.366}, "P": {"Vzz_1e21_V_per_m2": 1.29, "asymmetry": 0.02}, "N": {"Vzz_1e21_V_per_m2": 1.19, "asymmetry": 0.0, "isotope": "14N", "quadrupole_coupling_size_MHz": 0.591, "highest_NQR_line_MHz": 0.443}, "Br1": {"Vzz_1e21_V_per_m2": 5.74, "asymmetry": 0.1, "Vzz_axis": "at 38° to its shortest bond (to Ca)", "isotope": "79Br", "quadrupole_coupling_size_MHz": 42.8, "highest_NQR_line_MHz": 21.4}, "Br2": {"Vzz_1e21_V_per_m2": -3.06, "asymmetry": 0.93, "Vzz_axis": "at 56° to its shortest bond (to Ca)", "isotope": "79Br", "quadrupole_coupling_size_MHz": 22.8, "highest_NQR_line_MHz": 13.0}}}, "ground_state": {"method": "r²SCAN+rVV10", "program": "dft", "energy_above_hull_meV_per_atom": 28, "magnetic_order": "none"}, "notes_on_the_results": {"notes": ["By Löwdin's projections, Br1's p orbital along the axis of Vzz holds 1.80 electrons, and the two across it 1.84 each on average; Br2's p orbital along the axis of Vzz holds 1.84 electrons, and the two across it 1.82 each on average. These counts move charge from anions to cations, so they compare only between sites with like neighbours, and to about 0.03 electron. In our tests an imbalance of under 0.2 electron followed the gradient poorly.", "Where the asymmetry is near 1, Vzz's sign and axis say little."]}, "run_times": {"this_property": ["r²SCAN+rVV10 single point with electric field gradients (12 atoms, 135 k-points): 8 s on 16 vCPUs (Intel Xeon).", "r²SCAN+rVV10 single point (12 atoms, 135 k-points): 13 s on 16 vCPUs (Intel Xeon).", "Together these used 5.6 vCPU-minutes."]}}